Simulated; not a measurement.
{"formula": "B", "space_group": "Pnnm", "property": "phonon spectrum", "method": {"name": "harmonic phonons by finite displacements in r²SCAN", "program": "The DFT code for the forces and phonopy 4.13 for the interpolation, with our own scripts for the force constants and sums", "known_error": "In our tests of r²SCAN on insulators without moments, the highest optical frequency at Γ, without any longitudinal shift, was typically 1.3% from the measured one (91 crystals) and the entropy at 298 K 1.2% (62), with nine in ten within about 6 and 4%, but one soft polar mode was 30% too low."}, "notes": ["The force constants are from frozen waves at 9 distinct wavevectors, on a superlattice that is at least 15 Å across.", "The zone's boundary is listed only where a wave doubles the cell.", "The sums over the modes are given whether or not the crystal survives to each temperature, and leave out anharmonicity and thermal expansion.", "An element's Born charges are left out, though with three or more atoms in the cell they can raise longitudinal modes near Γ.", "An instability between the calculated wavevectors could be missed, as could a weak one to a uniform strain.", "The Debye temperature is that of a Debye spectrum with the same mean frequency, and can lie far from the usual one, which rests on the sound waves.", "The dispersion's lines are in the reciprocal axes of the conventional cell, and run from Γ up to the wave that doubles the primitive cell. A point with * is interpolated, which is least sure for the lowest branches, and can make a real mode imaginary.", "Wavevectors q are in the reciprocal axes of the conventional cell.", "The remaining notes are on the crystal's structure and ground state.", "A real form can lie above another if it is made at high pressure or temperature. DFT can also misrank two forms, as r²SCAN puts rutile above anatase, and hcp Co above bcc.", "The gap in r²SCAN is typically 20 to 30% too narrow, by our tests."], "caution": "The crystal's structure or ground state is in some doubt; see the notes after the results.", "structure": {"cell": {"a": 5.032, "b": 5.6, "c": 6.935}, "sites": [["B", "4g", 0.1479, 0.2292, 0], ["B", "4g", 0.3302, 0.9807, 0], ["B", "4g", 0.3357, 0.4924, 0], ["B", "8h", 0.1531, 0.4072, 0.2081], ["B", "8h", 0.1606, 0.7192, 0.1253]], "relaxed_in": "r²SCAN", "starting_structure": "a calculated one from the Materials Project"}, "values": {"has_imaginary_modes": false, "highest_frequency_cm-1": 1186, "optical_frequencies_at_gamma_cm-1": [234, 304, 309, 311, 316, 348, 394, 400, 425, 460, 472, 475, 476, 478, 487, 529, 540, 550, 558, 561, 563, 574, 578, 590, 601, 603, 604, 614, 624, 633, 635, 643, 671, 674, 698, 699, 701, 707, 714, 717, 725, 747, 756, 759, 760, 763, 763, 778, 784, 784, 786, 787, 792, 798, 799, 809, 832, 840, 860, 868, 870, 874, 877, 879, 889, 896, 900, 917, 927, 930, 935, 938, 942, 946, 950, 1095, 1102, 1130, 1131, 1179, 1183], "frequencies_at_zone_boundary_cm-1": {"q = (0, 0, 1/2)": [200, 200, 213, 213, 281, 281, 332, 332, 366, 366, 428, 428, 441, 441, 472, 472, 483, 483, 526, 526, 541, 541, 578, 578, 594, 594, 598, 598, 608, 608, 615, 615, 633, 633, 633, 633, 675, 675, 692, 692, 713, 713, 729, 729, 754, 754, 766, 766, 777, 777, 779, 779, 783, 783, 795, 795, 801, 801, 829, 829, 845, 845, 876, 876, 879, 879, 879, 879, 887, 887, 921, 921, 930, 930, 938, 938, 948, 948, 1099, 1099, 1130, 1130, 1180, 1180], "q = (0, 1/2, 0)": [218, 218, 277, 277, 284, 284, 350, 350, 370, 370, 392, 392, 443, 443, 472, 472, 496, 496, 515, 515, 533, 533, 569, 569, 587, 587, 597, 597, 607, 607, 618, 618, 623, 623, 660, 660, 685, 685, 696, 696, 710, 710, 720, 720, 746, 746, 755, 755, 771, 771, 781, 781, 796, 796, 797, 797, 808, 808, 822, 822, 829, 829, 863, 863, 876, 876, 883, 883, 897, 897, 920, 920, 930, 930, 938, 938, 952, 952, 1093, 1093, 1129, 1129, 1179, 1179], "q = (1/2, 0, 0)": [229, 229, 283, 283, 287, 287, 342, 342, 376, 376, 418, 418, 430, 430, 438, 438, 450, 450, 491, 491, 558, 558, 572, 572, 596, 596, 601, 601, 617, 617, 634, 634, 634, 634, 648, 648, 675, 675, 691, 691, 699, 699, 721, 721, 749, 749, 755, 755, 764, 764, 779, 779, 786, 786, 797, 797, 803, 803, 842, 842, 851, 851, 860, 860, 864, 864, 879, 879, 893, 893, 917, 917, 942, 942, 942, 942, 949, 949, 1101, 1101, 1133, 1133, 1186, 1186], "q = (1/2, 1/2, 0)": [237, 237, 270, 270, 338, 338, 385, 385, 390, 390, 392, 392, 421, 421, 463, 463, 480, 480, 529, 529, 553, 553, 568, 568, 570, 570, 592, 592, 606, 606, 615, 615, 627, 627, 660, 660, 666, 666, 704, 704, 710, 710, 717, 717, 737, 737, 760, 760, 768, 768, 783, 783, 790, 790, 791, 791, 818, 818, 819, 819, 836, 836, 860, 860, 868, 868, 882, 882, 890, 890, 919, 919, 939, 939, 942, 942, 949, 949, 1108, 1108, 1124, 1124, 1185, 1185], "q = (1/2, 0, 1/2)": [259, 259, 287, 287, 311, 311, 338, 338, 392, 392, 402, 402, 424, 424, 440, 440, 468, 468, 491, 491, 557, 557, 577, 577, 585, 585, 610, 610, 611, 611, 634, 634, 639, 639, 646, 646, 672, 672, 684, 684, 696, 696, 720, 720, 753, 753, 758, 758, 781, 781, 783, 783, 787, 787, 804, 804, 805, 805, 815, 815, 844, 844, 862, 862, 874, 874, 884, 884, 888, 888, 918, 918, 932, 932, 939, 939, 950, 950, 1101, 1101, 1133, 1133, 1186, 1186], "q = (0, 1/2, 1/2)": [264, 264, 270, 270, 295, 295, 346, 346, 350, 350, 416, 416, 449, 449, 472, 472, 513, 513, 513, 513, 524, 524, 580, 580, 582, 582, 592, 592, 603, 603, 617, 617, 639, 639, 643, 643, 679, 679, 706, 706, 707, 707, 714, 714, 752, 752, 758, 758, 763, 763, 775, 775, 786, 786, 793, 793, 819, 819, 842, 842, 844, 844, 857, 857, 864, 864, 885, 885, 891, 891, 920, 920, 925, 925, 942, 942, 947, 947, 1092, 1092, 1129, 1129, 1178, 1178], "q = (1/2, 1/2, 1/2)": [268, 268, 298, 298, 337, 337, 376, 376, 377, 377, 391, 391, 391, 391, 431, 431, 483, 483, 520, 520, 566, 566, 570, 570, 600, 600, 613, 613, 622, 622, 629, 629, 646, 646, 668, 668, 674, 674, 678, 678, 706, 706, 713, 713, 717, 717, 739, 739, 753, 753, 782, 782, 793, 793, 798, 798, 801, 801, 828, 828, 856, 856, 859, 859, 862, 862, 882, 882, 909, 909, 919, 919, 920, 920, 939, 939, 949, 949, 1109, 1109, 1123, 1123, 1186, 1186]}, "dispersion_cm-1": {"(ζ, 0, 0)": {"ζ = 0": [0, 0, 0, 234, 304, 309, 311, 316, 348, 394, 400, 425, 460, 472, 475, 476, 478, 487, 529, 540, 550, 558, 561, 563, 574, 578, 590, 601, 603, 604, 614, 624, 633, 635, 643, 671, 674, 698, 699, 701, 707, 714, 717, 725, 747, 756, 759, 760, 763, 763, 778, 784, 784, 786, 787, 792, 798, 799, 809, 832, 840, 859, 868, 870, 874, 877, 879, 889, 896, 900, 917, 927, 930, 935, 938, 942, 946, 950, 1095, 1102, 1130, 1131, 1179, 1183], "ζ = 1/4*": [152, 163, 239, 249, 269, 324, 329, 337, 360, 375, 385, 422, 435, 449, 455, 460, 462, 481, 491, 511, 545, 563, 574, 579, 585, 591, 600, 609, 618, 625, 631, 631, 633, 640, 643, 647, 673, 680, 692, 694, 696, 704, 720, 726, 745, 750, 751, 755, 766, 769, 775, 779, 783, 788, 793, 802, 806, 807, 817, 838, 853, 854, 863, 866, 867, 874, 882, 887, 889, 891, 916, 923, 936, 938, 941, 944, 946, 950, 1097, 1101, 1131, 1133, 1182, 1184], "ζ = 1/2": [229, 229, 283, 283, 287, 287, 342, 342, 376, 376, 418, 418, 430, 430, 438, 438, 450, 450, 491, 491, 558, 558, 572, 572, 596, 596, 601, 601, 617, 617, 634, 634, 634, 634, 648, 648, 675, 675, 691, 691, 699, 699, 721, 721, 749, 749, 755, 755, 764, 764, 779, 779, 786, 786, 797, 797, 803, 803, 842, 842, 851, 851, 860, 860, 864, 864, 879, 879, 893, 893, 917, 917, 942, 942, 942, 942, 949, 949, 1101, 1101, 1133, 1133, 1186, 1186]}, "(0, ζ, 0)": {"ζ = 0": [0, 0, 0, 234, 304, 309, 311, 316, 348, 394, 400, 425, 460, 472, 475, 476, 478, 487, 529, 540, 550, 558, 561, 563, 574, 578, 590, 601, 603, 604, 614, 624, 633, 635, 643, 671, 674, 698, 699, 701, 707, 714, 717, 725, 747, 756, 759, 760, 763, 763, 778, 784, 784, 786, 787, 792, 798, 799, 809, 832, 840, 859, 868, 870, 874, 877, 879, 889, 896, 900, 917, 927, 930, 935, 938, 942, 946, 950, 1095, 1102, 1130, 1131, 1179, 1183], "ζ = 1/4*": [137, 149, 211, 229, 292, 297, 328, 347, 362, 382, 399, 416, 449, 457, 457, 465, 503, 509, 509, 536, 545, 559, 571, 573, 573, 580, 586, 588, 591, 610, 612, 623, 630, 637, 646, 658, 676, 682, 695, 705, 708, 721, 729, 735, 736, 754, 756, 760, 766, 768, 772, 780, 785, 787, 792, 800, 803, 810, 812, 825, 827, 857, 866, 868, 872, 878, 882, 886, 896, 898, 916, 928, 929, 932, 936, 940, 949, 951, 1094, 1098, 1130, 1130, 1179, 1181], "ζ = 1/2": [218, 218, 277, 277, 284, 284, 350, 350, 370, 370, 392, 392, 443, 443, 472, 472, 496, 496, 515, 515, 533, 533, 569, 569, 587, 587, 597, 597, 607, 607, 618, 618, 623, 623, 660, 660, 685, 685, 696, 696, 710, 710, 720, 720, 746, 746, 755, 755, 771, 771, 781, 781, 796, 796, 797, 797, 808, 808, 822, 822, 829, 829, 863, 863, 876, 876, 883, 883, 897, 897, 920, 920, 930, 930, 938, 938, 952, 952, 1093, 1093, 1129, 1129, 1179, 1179]}, "(0, 0, ζ)": {"ζ = 0": [0, 0, 0, 234, 304, 309, 311, 316, 348, 394, 400, 425, 460, 472, 475, 476, 478, 487, 529, 540, 550, 558, 561, 563, 574, 578, 590, 601, 603, 604, 614, 624, 633, 635, 643, 671, 674, 698, 699, 701, 707, 714, 717, 725, 747, 756, 759, 760, 763, 763, 778, 784, 784, 786, 787, 792, 798, 799, 809, 832, 840, 859, 868, 870, 874, 877, 879, 889, 896, 900, 917, 927, 930, 935, 938, 942, 946, 950, 1095, 1102, 1130, 1131, 1179, 1183], "ζ = 1/4*": [111, 112, 158, 244, 278, 306, 312, 330, 358, 404, 409, 412, 450, 468, 473, 475, 478, 492, 517, 532, 541, 563, 569, 576, 577, 577, 593, 601, 604, 610, 612, 620, 623, 633, 647, 666, 677, 678, 679, 699, 716, 718, 725, 726, 740, 759, 765, 768, 769, 771, 775, 783, 783, 790, 790, 790, 794, 809, 816, 831, 849, 856, 860, 866, 874, 878, 878, 890, 894, 901, 917, 923, 927, 935, 937, 943, 944, 950, 1096, 1101, 1130, 1131, 1179, 1182], "ζ = 1/2": [200, 200, 213, 213, 281, 281, 332, 332, 366, 366, 428, 428, 441, 441, 472, 472, 483, 483, 526, 526, 541, 541, 578, 578, 594, 594, 598, 598, 608, 608, 615, 615, 633, 633, 633, 633, 675, 675, 692, 692, 713, 713, 729, 729, 754, 754, 766, 766, 777, 777, 779, 779, 783, 783, 795, 795, 801, 801, 829, 829, 845, 845, 876, 876, 879, 879, 879, 879, 887, 887, 921, 921, 930, 930, 938, 938, 948, 948, 1099, 1099, 1130, 1130, 1180, 1180]}}, "density_of_states": {"bin_width_cm-1": 100, "percent_of_modes": [0, 1, 5, 7, 9, 10, 15, 19, 17, 10, 1, 6]}, "mean_frequency_cm-1": 695, "debye_temperature_of_the_mean_frequency_K": 1334, "widest_gap_cm-1": 139, "branch_groups": [{"branches": 70, "range_cm-1": [0, 909]}, {"branches": 8, "range_cm-1": [915, 953]}, {"branches": 2, "range_cm-1": [1092, 1109]}, {"branches": 2, "range_cm-1": [1123, 1134]}, {"branches": 2, "range_cm-1": [1178, 1186]}], "zero_point_energy_meV_per_atom": 129.3, "vibrational_free_energy_meV_per_atom": {"50 K": 129, "100 K": 129, "200 K": 128, "298 K": 124, "600 K": 88, "1000 K": -5}, "vibrational_entropy_J_per_K_mol_atoms": {"50 K": 0.0, "100 K": 0.3, "200 K": 2.4, "298 K": 5.8, "600 K": 16.8, "1000 K": 27.7}, "isochoric_heat_capacity_J_per_K_mol_atoms": {"50 K": 0.1, "100 K": 1.1, "200 K": 5.9, "298 K": 11.1, "600 K": 19.7, "1000 K": 22.8}, "isochoric_specific_heat_at_298_K_J_per_g_K": 1.03, "mean_on_site_force_constant_N_per_m": {"B": 341}, "rms_displacement_along_one_axis_at_298_K_Å": {"B": 0.058}, "rms_displacement_along_one_axis_at_0_K_Å": {"B": 0.051}, "rms_displacement_by_axis_at_298_K_Å": {"B": {"a": 0.056, "b": 0.056, "c": 0.062}}}, "measured": ["Measured on B (phase not stated): Debye temperature 1220 K (calorimetric, Debye fit near T = 0.3 theta).", "Measured on B (phase not stated): Debye temperature 1250 K (mean value).", "Measured on B (β-rhombohedral, R-3m): heat capacity 11.1 J/(mol K) (single crystal, 298 K).", "Measured on B (phase not stated): heat capacity 11.087 J/(mol K).", "Measured on B (phase not stated): heat capacity 2.64 cal/(mol K).", "Measured on B (R-3m): highest zone-centre phonon 1185 cm⁻¹ (single crystal, Raman).", "Measured on B (rhombohedral, R-3m): standard entropy 5.9 J/(mol K) (298.15 K).", "Measured on B (phase not stated): standard entropy 1.4 cal/(mol K), or 5.86 J/(K·mol of atoms).", "Measured on B (β, R-3m): standard entropy 5.86 J/(mol K) (298.15 K)."], "ground_state": {"method": "r²SCAN", "program": "dft", "energy_above_hull_meV_per_atom": 29, "magnetic_order": "none"}, "notes_on_the_results": {"notes": ["The remaining notes are on the crystal's structure and ground state.", "Another structure of this formula, a measured one (COD 9017847) in space group R-3m, lies 29 meV per atom below the crystal."]}, "run_times": {"this_property": ["r²SCAN single point (28 atoms, 128 k-points): 11 s on 4 vCPUs (AMD EPYC).", "r²SCAN single point, 147 runs: from 7 s (28 atoms, 128 k-points) to 59 s (112 atoms, 32 k-points) on 16 vCPUs, summing to 53 min.", "phonopy, phonon spectrum and thermal properties from given force constants (28 atoms): 3 s on 4 vCPUs (AMD EPYC).", "phonopy, phonon density of states from given force constants (28 atoms): 2 s on 4 vCPUs (AMD EPYC).", "phonopy, phonon dispersion from given force constants (28 atoms): 2 s on 4 vCPUs (AMD EPYC).", "Together these used 14 vCPU-hours."]}}